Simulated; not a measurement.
{"series": "Responses to fields and strains: ZrO2 with n Ge on cation sites, in a cell of 32 formula units, with the dopants in quasi-random arrangement 3, stress-free", "what_changes": "the number n", "about": "These values are gathered from the members' own records, and the series may have further members that aren't given here. A pair of members is compared in the methods that have both. The methods disagree on it if two put it in opposite orders, each by more than any stated margin, and it's otherwise too close to tell if one is within that margin. Signs are counted likewise. A percentage is null where the mean size is within the margin. Agreement between methods doesn't show that they're right.", "quantities": [{"quantity": "the polar phase's mean static permittivity", "methods_and_checks": ["DFT, for one domain at 0 K, from structures that the learned potential PET-MAD proposed. Each functional has its own relaxations. Against measurements, the static permittivity of stress-free cells in r²SCAN+rVV10 had errors of −31 to +145% (8 values) in HfO2 and its alloys and −11 to +27% (6 values) in ZrO2 and its alloys."], "members": [{"member": "n = 0 (Zr32O64)", "r²SCAN+rVV10": 25.0, "r²SCAN": 25.8, "PBEsol": 26.4, "LDA": 24.5, "HSE06": 24.8}, {"member": "n = 2 (Zr30Ge2O64)", "r²SCAN+rVV10": 26.5, "r²SCAN": 27.8, "PBEsol": 27.4, "LDA": 25.5, "HSE06": 26.9}, {"member": "n = 4 (Zr28Ge4O64)", "note": "No value in r²SCAN+rVV10. It relaxed to a structure nearer to the tetragonal phase."}], "agreement": {"margin": 0.3, "all methods": {"on_each_member's_sign": {"agree": 2, "disagree": 0}, "on_each_pair's_order": {"agree": 1, "disagree": 0}}, "r²SCAN against r²SCAN+rVV10": {"on_each_member's_sign": {"agree": 2, "disagree": 0}, "on_each_pair's_order": {"agree": 1, "disagree": 0}, "mean_difference": 1.05, "mean_absolute_difference_as_percent_of_the_mean_size": 4.1, "mean_absolute_difference_in_changes_between_members_as_percent_of_their_mean_size": 33.3}, "PBEsol against r²SCAN+rVV10": {"on_each_member's_sign": {"agree": 2, "disagree": 0}, "on_each_pair's_order": {"agree": 1, "disagree": 0}, "mean_difference": 1.15, "mean_absolute_difference_as_percent_of_the_mean_size": 4.5, "mean_absolute_difference_in_changes_between_members_as_percent_of_their_mean_size": 33.3}, "LDA against r²SCAN+rVV10": {"on_each_member's_sign": {"agree": 2, "disagree": 0}, "on_each_pair's_order": {"agree": 1, "disagree": 0}, "mean_difference": -0.75, "mean_absolute_difference_as_percent_of_the_mean_size": 2.9, "mean_absolute_difference_in_changes_between_members_as_percent_of_their_mean_size": 33.3}, "HSE06 against r²SCAN+rVV10": {"on_each_member's_sign": {"agree": 2, "disagree": 0}, "on_each_pair's_order": {"agree": 1, "disagree": 0}, "mean_difference": 0.1, "mean_absolute_difference_as_percent_of_the_mean_size": 1.2, "mean_absolute_difference_in_changes_between_members_as_percent_of_their_mean_size": 40.0}}}, {"quantity": "the polar phase's e33, in C/m²", "methods_and_checks": ["DFT, for one domain at 0 K, from structures that the learned potential PET-MAD proposed. Each functional has its own relaxations. Signs are for an axis along the polarisation, as counted from the fluorite structure. This quantity wasn't checked against measurements in HfO2 or ZrO2."], "members": [{"member": "n = 0 (Zr32O64)", "r²SCAN+rVV10": -1.66, "r²SCAN": -1.48, "PBEsol": -1.56, "LDA": -1.78, "HSE06": -1.41}, {"member": "n = 2 (Zr30Ge2O64)", "r²SCAN+rVV10": -2.0, "r²SCAN": -1.88, "PBEsol": -1.83, "LDA": -2.02, "HSE06": -1.83}, {"member": "n = 4 (Zr28Ge4O64)", "note": "No value in r²SCAN+rVV10. It relaxed to a structure nearer to the tetragonal phase."}], "agreement": {"margin": 0.015, "all methods": {"on_each_member's_sign": {"agree": 2, "disagree": 0}, "on_each_pair's_order": {"agree": 1, "disagree": 0}}, "r²SCAN against r²SCAN+rVV10": {"on_each_member's_sign": {"agree": 2, "disagree": 0}, "on_each_pair's_order": {"agree": 1, "disagree": 0}, "mean_difference": 0.15, "mean_absolute_difference_as_percent_of_the_mean_size": 8.2, "mean_absolute_difference_in_changes_between_members_as_percent_of_their_mean_size": 17.6}, "PBEsol against r²SCAN+rVV10": {"on_each_member's_sign": {"agree": 2, "disagree": 0}, "on_each_pair's_order": {"agree": 1, "disagree": 0}, "mean_difference": 0.135, "mean_absolute_difference_as_percent_of_the_mean_size": 7.4, "mean_absolute_difference_in_changes_between_members_as_percent_of_their_mean_size": 20.6}, "LDA against r²SCAN+rVV10": {"on_each_member's_sign": {"agree": 2, "disagree": 0}, "on_each_pair's_order": {"agree": 1, "disagree": 0}, "mean_difference": -0.07, "mean_absolute_difference_as_percent_of_the_mean_size": 3.8, "mean_absolute_difference_in_changes_between_members_as_percent_of_their_mean_size": 29.4}, "HSE06 against r²SCAN+rVV10": {"on_each_member's_sign": {"agree": 2, "disagree": 0}, "on_each_pair's_order": {"agree": 1, "disagree": 0}, "mean_difference": 0.21, "mean_absolute_difference_as_percent_of_the_mean_size": 11.5, "mean_absolute_difference_in_changes_between_members_as_percent_of_their_mean_size": 23.5}}}, {"quantity": "the polar phase's d33 with its plane clamped, in pm/V", "methods_and_checks": ["DFT, for one domain at 0 K, from structures that the learned potential PET-MAD proposed. Each functional has its own relaxations. Signs are for an axis along the polarisation, as counted from the fluorite structure. This quantity wasn't checked against measurements in HfO2 or ZrO2."], "members": [{"member": "n = 0 (Zr32O64)", "r²SCAN+rVV10": -4.43, "r²SCAN": -3.9, "PBEsol": -4.29, "LDA": -4.76, "HSE06": -3.56}, {"member": "n = 2 (Zr30Ge2O64)", "r²SCAN+rVV10": -5.32, "r²SCAN": -5.07, "PBEsol": -5.03, "LDA": -5.33, "HSE06": -4.89}, {"member": "n = 4 (Zr28Ge4O64)", "note": "No value in r²SCAN+rVV10. It relaxed to a structure nearer to the tetragonal phase."}], "agreement": {"margin": 0.05, "all methods": {"on_each_member's_sign": {"agree": 2, "disagree": 0}, "on_each_pair's_order": {"agree": 1, "disagree": 0}}, "r²SCAN against r²SCAN+rVV10": {"on_each_member's_sign": {"agree": 2, "disagree": 0}, "on_each_pair's_order": {"agree": 1, "disagree": 0}, "mean_difference": 0.39, "mean_absolute_difference_as_percent_of_the_mean_size": 8.0, "mean_absolute_difference_in_changes_between_members_as_percent_of_their_mean_size": 31.5}, "PBEsol against r²SCAN+rVV10": {"on_each_member's_sign": {"agree": 2, "disagree": 0}, "on_each_pair's_order": {"agree": 1, "disagree": 0}, "mean_difference": 0.215, "mean_absolute_difference_as_percent_of_the_mean_size": 4.4, "mean_absolute_difference_in_changes_between_members_as_percent_of_their_mean_size": 16.9}, "LDA against r²SCAN+rVV10": {"on_each_member's_sign": {"agree": 2, "disagree": 0}, "on_each_pair's_order": {"agree": 1, "disagree": 0}, "mean_difference": -0.17, "mean_absolute_difference_as_percent_of_the_mean_size": 3.5, "mean_absolute_difference_in_changes_between_members_as_percent_of_their_mean_size": 36.0}, "HSE06 against r²SCAN+rVV10": {"on_each_member's_sign": {"agree": 2, "disagree": 0}, "on_each_pair's_order": {"agree": 1, "disagree": 0}, "mean_difference": 0.65, "mean_absolute_difference_as_percent_of_the_mean_size": 13.3, "mean_absolute_difference_in_changes_between_members_as_percent_of_their_mean_size": 49.4}}}, {"quantity": "the tetragonal phase's mean static permittivity", "methods_and_checks": ["DFT, for one domain at 0 K, from structures that the learned potential PET-MAD proposed. Each functional has its own relaxations. Against measurements, the static permittivity of stress-free cells in r²SCAN+rVV10 had errors of −31 to +145% (8 values) in HfO2 and its alloys and −11 to +27% (6 values) in ZrO2 and its alloys."], "members": [{"member": "n = 0 (Zr32O64)", "r²SCAN+rVV10": 48.7, "r²SCAN": 56.8, "PBEsol": 51.5, "LDA": 40.2, "HSE06": 52.3}, {"member": "n = 2 (Zr30Ge2O64)", "r²SCAN+rVV10": 39.3, "r²SCAN": 44.5, "PBEsol": 41.3, "LDA": 33.5, "HSE06": 43.3}, {"member": "n = 4 (Zr28Ge4O64)", "note": "In r²SCAN+rVV10, r²SCAN, PBEsol and HSE06 the tetragonal cell has distorted with the cell's own period, and only 46 to 75% of the Hf and Zr that could have eight bonds keep them. That can halve its permittivity. In r²SCAN+rVV10 the tetragonal cell would deform if it were wholly free, so its permittivity is only that of a held cell. The other methods weren't tested for that.", "PBEsol": 39.7, "LDA": 35.7, "HSE06": 28.0}]}, {"quantity": "the monoclinic phase's mean static permittivity", "methods_and_checks": ["DFT, for one domain at 0 K, from structures that the learned potential PET-MAD proposed. Each functional has its own relaxations. Against measurements, the static permittivity of stress-free cells in r²SCAN+rVV10 had errors of −31 to +145% (8 values) in HfO2 and its alloys and −11 to +27% (6 values) in ZrO2 and its alloys."], "members": [{"member": "n = 0 (Zr32O64)", "r²SCAN+rVV10": 19.8, "r²SCAN": 20.1, "PBEsol": 20.6, "LDA": 19.5, "HSE06": 19.2}, {"member": "n = 2 (Zr30Ge2O64)", "r²SCAN+rVV10": 19.9, "r²SCAN": 20.5, "PBEsol": 20.8, "LDA": 19.7, "HSE06": 20.1}, {"member": "n = 4 (Zr28Ge4O64)", "note": "In r²SCAN+rVV10 the monoclinic cell lies 30% of the way from the pure phase to the tetragonal phase, so its permittivity can be far from an undistorted one's.", "r²SCAN+rVV10": 19.8, "r²SCAN": 19.8, "PBEsol": 20.4, "LDA": 19.9, "HSE06": 19.1}], "agreement": {"margin": 0.2, "all methods": {"on_each_member's_sign": {"agree": 3, "disagree": 0}, "on_each_pair's_order": {"agree": 0, "disagree": 1, "too_close_to_tell": 2}}, "r²SCAN against r²SCAN+rVV10": {"on_each_member's_sign": {"agree": 3, "disagree": 0}, "on_each_pair's_order": {"agree": 0, "disagree": 0, "too_close_to_tell": 3}, "mean_difference": 0.3, "mean_absolute_difference_as_percent_of_the_mean_size": 1.5, "mean_absolute_difference_in_changes_between_members_as_percent_of_their_mean_size": null}, "PBEsol against r²SCAN+rVV10": {"on_each_member's_sign": {"agree": 3, "disagree": 0}, "on_each_pair's_order": {"agree": 0, "disagree": 0, "too_close_to_tell": 3}, "mean_difference": 0.767, "mean_absolute_difference_as_percent_of_the_mean_size": 3.9, "mean_absolute_difference_in_changes_between_members_as_percent_of_their_mean_size": null}, "LDA against r²SCAN+rVV10": {"on_each_member's_sign": {"agree": 3, "disagree": 0}, "on_each_pair's_order": {"agree": 0, "disagree": 0, "too_close_to_tell": 3}, "mean_difference": -0.133, "mean_absolute_difference_as_percent_of_the_mean_size": 1.0, "mean_absolute_difference_in_changes_between_members_as_percent_of_their_mean_size": null}, "HSE06 against r²SCAN+rVV10": {"on_each_member's_sign": {"agree": 3, "disagree": 0}, "on_each_pair's_order": {"agree": 0, "disagree": 0, "too_close_to_tell": 3}, "mean_difference": -0.367, "mean_absolute_difference_as_percent_of_the_mean_size": 2.5, "mean_absolute_difference_in_changes_between_members_as_percent_of_their_mean_size": null}}}]}